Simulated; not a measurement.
{"formula": "Li3Cr2US6", "space_group": "C2/m", "property": "magnetic ground state among collinear orders", "method": {"name": "r²SCAN", "program": "dft", "known_error": "On compounds of Ce, Yb and the actinides in our tests, it told rightly whether a magnet has a net moment or is an antiferromagnet in 29 of 41, and gave moments to 30 of 43 that have no magnetic order. Its competing phases and elements may have used any of our builds. Put on one zero, their energies agreed within 0.13 meV per atom in nine of ten, but about one magnetic run in fifty ended in another state."}, "notes": ["The moments are spins alone, and a site's is that within a sphere whose radius is about 0.4 of its atom's shortest bond.", "A label such as S1 counts that element's sites, in the structure's order.", "The values with spin–orbit coupling rest on a further run, with no atom moved and the spins started along c. All the others leave it out. A small change in an actinide's spin doesn't show that the coupling matters little.", "The polarisation is averaged over about 0.1 eV.", "A partly filled 5f shell has several states in r²SCAN, and a calculation can end in one that is up to 0.1 eV per atom above the lowest, with another gap and another ranking of the magnetic orders.", "The moments on uranium are the spins alone, without the orbital moment, which opposes the spin and is usually as large or larger. The real moments on uranium, and their order, may be quite different, or they may vanish.", "r²SCAN can give a metal moments that are too large, or that the real one lacks, and can choose the wrong order."], "caution": "Some of these results are doubtful; see the notes after them.", "values": {"magnetic_order": "ferromagnetic", "kind_of_order_is_decided_in_this_method": false, "net_moment_μB_per_formula_unit": 9.0, "magnetisation_T": 0.49, "site_moments_μB": {"Cr": 3.07, "U": 2.16, "S1": -0.07, "S2": -0.07}, "spin_polarisation_at_fermi_level_percent": 100, "whole_band_gap_of_the_insulating_spin_eV": 2.6, "with_spin_orbit": {"sizes_of_spin_moments_μB": {"Cr": 3.08, "U": 2.0}, "net_spin_moment_μB_per_formula_unit": 8.88}, "without_it_on_the_same_k_points": {"sizes_of_spin_moments_μB": {"Cr": 3.07, "U": 2.16}, "net_spin_moment_μB_per_formula_unit": 9.0}, "list_of_orders": [{"order": "parallel spins", "energy_meV_per_magnetic_atom": 0}, {"order": "spins opposed in none of the Cr–Cr pairs at 3.66 Å, all of the U–U pairs at 6.45 Å and all of the Cr–Cr pairs at 6.45 Å", "energy_meV_per_magnetic_atom": 2.8}, {"order": "spins opposed in 1/3 of the Cr–Cr pairs at 3.66 Å, none of the U–U pairs at 6.45 Å and 1/4 of the Cr–Cr pairs at 6.45 Å", "energy_meV_per_magnetic_atom": 55}, {"order": "spins opposed in all of the Cr–Cr pairs at 3.66 Å, all of the U–U pairs at 6.45 Å and half of the Cr–Cr pairs at 6.45 Å", "energy_meV_per_magnetic_atom": 98}, {"order": "Cr opposed to U (1.6 μB on U)", "energy_meV_per_magnetic_atom": 161}]}, "structure": {"cell": {"a": 6.333, "b": 10.973, "c": 6.45, "beta": 108.98}, "sites": [["Li", "2a", 0, 0, 0], ["Li", "4g", 0, 0.3315, 0], ["Cr", "4h", 0, 0.1668, 0.5], ["U", "2d", 0, 0.5, 0.5], ["S", "4i", 0.2186, 0, 0.7381], ["S", "8j", 0.2416, 0.1803, 0.2646]], "relaxed_in": "r²SCAN", "starting_structure": "a calculated one from the Alexandria database"}, "ground_state": {"method": "r²SCAN", "program": "dft", "energy_above_hull_meV_per_atom": 31}, "notes_on_the_results": {"notes": ["By their coarse meshes of k-points, the list's energies can be several meV off.", "The magnetic order is undecided, since the lowest states are too close to rank with confidence. One of them has opposed spins and no net moment, and the values are for another.", "This is the lowest state found from 17 collinear starts. The list's distances and energies, per Cr or U atom, are from rougher runs with fewer k-points, on the structure relaxed from parallel spins. With the full k-points, and relaxed only where that promised a gain, the best other state lies 2.8 meV per Cr or U atom higher. The list leaves out further states, from +59 up.", "It is a half-metal, with its gap in the minority spin. r²SCAN puts the filled 5f levels of uranium too high and the empty ones too low, which can close a gap, and then makes its magnetic order and spin polarisation unreliable.", "The ground state's bands, in r²SCAN, touch or overlap only slightly, and that functional can close a real gap."]}}